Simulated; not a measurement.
{"formula": "C19H17N3", "space_group": "P-1", "property": "Bader charges", "method": {"name": "r²SCAN+rVV10, with Bader's analysis of the density", "program": "our DFT code", "known_error": "In our tests on over 100 crystals, our DFT code's and VASP's mean charges of an element differed by 0.01 e in the median, and by about 0.3 e at most, in perchlorates, where our DFT code's match a calculation with all the electrons."}, "notes": ["Sites are numbered by element in the order of the structure's list, and are given only where an element's atoms differ by 0.05 e or more.", "A Bader charge is not an oxidation state: in a salt it's usually smaller, and in an alloy it also counts how the atoms share the space.", "Our own script averages the atoms' charges, and gives any maximum of the density on a bond between two like atoms of a non-metal or metalloid to those atoms."], "caution": "The crystal's structure or ground state is in some doubt; see the notes after the results.", "structure": {"cell": {"a": 9.1, "b": 9.558, "c": 9.473, "alpha": 101.81, "beta": 108.55, "gamma": 105.86}, "sites": [["C", "2i", -0.0273, 0.4628, 0.1923], ["C", "2i", 0.0385, 0.7166, 0.6128], ["C", "2i", 0.1045, 0.4097, 0.4297], ["C", "2i", 0.11, 0.504, 0.3345], ["C", "2i", 0.1683, 0.665, 0.8487], ["C", "2i", 0.1763, 0.7557, 0.7516], ["C", "2i", 0.1585, 0.1129, 0.1694], ["C", "2i", 0.1902, 0.0017, 0.2346], ["C", "2i", 0.2104, 0.1225, 0.6709], ["C", "2i", 0.2269, 0.2715, 0.7423], ["C", "2i", 0.2513, 0.1687, 0.0878], ["C", "2i", 0.3128, 0.9474, 0.2142], ["C", "2i", 0.3467, 0.0906, 0.659], ["C", "2i", 0.3453, 0.8236, 0.2752], ["C", "2i", 0.3719, 0.1098, 0.0748], ["C", "2i", 0.3815, 0.3895, 0.8015], ["C", "2i", 0.4031, 0.6683, 0.5077], ["C", "2i", 0.4817, 0.6423, 0.2095], ["C", "2i", 0.5028, 0.2076, 0.7197], ["H", "2i", -0.021, 0.5321, 0.1156], ["H", "2i", 0.0413, 0.7843, 0.5341], ["H", "2i", 0.0629, 0.1554, 0.1817], ["H", "2i", 0.0908, 0.03, 0.6263], ["H", "2i", 0.1198, 0.2958, 0.7509], ["H", "2i", 0.1229, 0.9562, 0.3009], ["H", "2i", 0.2085, 0.4356, 0.5385], ["H", "2i", 0.2726, 0.6962, 0.9595], ["H", "2i", 0.2295, 0.2545, 0.0335], ["H", "2i", 0.2868, 0.8561, 0.786], ["H", "2i", 0.3327, -0.0261, 0.6035], ["H", "2i", 0.3749, 0.6468, 0.6067], ["H", "2i", 0.3956, 0.5062, 0.857], ["H", "2i", 0.3608, 0.5504, 0.1611], ["H", "2i", 0.4456, 0.1479, 0.0097], ["H", "2i", 0.4755, 0.6009, 0.4793], ["H", "2i", 0.4788, 0.7891, 0.5426], ["N", "2i", 0.2237, 0.7383, 0.3005], ["N", "2i", 0.2487, 0.6349, 0.3759], ["N", "2i", 0.4032, 1.0022, 0.1363]], "relaxed_in": "r²SCAN+rVV10", "starting_structure": "a measured one from the Crystallography Open Database"}, "values": {"mean_charges_e": {"C": 0.1, "H": 0.06, "N": -0.97}, "charges_of_unlike_sites_e": {"C1": -0.04, "C2": -0.04, "C3": -0.02, "C4": 0.39, "C5": -0.05, "C6": -0.05, "C7": -0.03, "C8": -0.03, "C9": -0.04, "C10": -0.05, "C11": -0.05, "C12": 0.55, "C13": -0.02, "C14": 0.61, "C15": 0.56, "C16": -0.05, "C17": 0.33, "C18": -0.05, "C19": -0.01, "H1": 0.06, "H2": 0.04, "H3": 0.09, "H4": 0.04, "H5": 0.07, "H6": 0.07, "H7": 0.06, "H8": 0.05, "H9": 0.05, "H10": 0.08, "H11": 0.06, "H12": 0.05, "H13": 0.06, "H14": 0.05, "H15": 0.08, "H16": 0.04, "H17": 0.06, "N1": -0.77, "N2": -0.85, "N3": -1.28}, "mean_basin_volumes_Å3": {"C": 10.7, "H": 6.5, "N": 12.8}}, "ground_state": {"method": "r²SCAN+rVV10", "program": "our DFT code", "energy_above_hull_meV_per_atom": 216, "magnetic_order": "none"}, "notes_on_the_results": {"notes": ["The remaining notes are on the crystal's structure and ground state.", "Its volume ends 8% smaller and its cell's c ends 6% shorter than in the measured structure from which it began. The calculation leaves out thermal and zero-point expansion.", "In our tests on crystals of molecules, so narrow a gap in r²SCAN+rVV10 was typically 25 to 40% narrower than HSE06's, which may itself be too narrow."]}, "run_times": {"this_property": ["Our DFT code, r²SCAN+rVV10 single point with Bader charges (78 atoms, 4×4×4 k-mesh): 73 s on 16 vCPUs (Intel Xeon)."]}}